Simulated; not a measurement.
{"formula": "La2Ir2Ge", "space_group": "C2/c", "property": "Bader charges", "method": {"name": "r²SCAN, with Bader's analysis of the density", "program": "our DFT code", "known_error": "In our tests on over 100 crystals, our DFT code's and VASP's mean charges of an element differed by 0.01 e in the median, and by about 0.3 e at most, in perchlorates, where our DFT code's match a calculation with all the electrons."}, "notes": ["A Bader charge is not an oxidation state: in a salt it's usually smaller, and in an alloy it also counts how the atoms share the space.", "Our own script averages the atoms' charges, and gives any maximum of the density on a bond between two like atoms of a non-metal or metalloid to those atoms.", "Electrons between the atoms, as in an electride, count as an atom's unless the density has a maximum there.", "The values leave out spin–orbit coupling."], "values": {"mean_charges_e": {"La": 1.43, "Ir": -1.28, "Ge": -0.3}, "mean_basin_volumes_Å3": {"La": 21.3, "Ir": 23.8, "Ge": 20.3}}, "structure": {"cell": {"a": 9.984, "b": 5.7, "c": 7.985, "beta": 103.58}, "sites": [["La", "8f", 0.1473, 0.1503, 0.1478], ["Ir", "8f", 0.1335, 0.3714, 0.4962], ["Ge", "4e", 0, 0.6335, 0.25]], "relaxed_in": "r²SCAN", "starting_structure": "a calculated one from the Alexandria database"}, "ground_state": {"method": "r²SCAN", "program": "our DFT code", "energy_above_hull_meV_per_atom": 21, "magnetic_order": "none"}, "run_times": {"this_property": ["Our DFT code, r²SCAN single point with Bader charges (10 atoms, 405 k-points): 19 s on 16 vCPUs (AMD EPYC)."]}}